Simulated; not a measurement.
{"fragment": "CH3NCH2", "formula": "C2H5N", "face": "RuAl(110)", "about": "Part of a network of reactions for the thermal atomic layer deposition of RuAl on itself. The slab was cut from the crystal at rev-vdW-DF2's lattice (a = 2.993 Å), and is 6.3 Å thick, with its lowest 50% of atoms held and Al and Ru outermost. In rev-vdW-DF2 its surface energy is 42% above that of the lowest face that was tried, (100), at chemical potentials midway between those of the film's equilibria with its two neighbouring solids. In rev-vdW-DF2's tests of this slab with Cl, CO and an adatom, a finer k-mesh than the energies' moved an energy of adsorption by up to 0.007 eV (0.4%), a wider cell (where the site was the same) by 0.01 eV (0.6%), and more held layers by 0.05 eV (2.7%), where the percentages are of those energies' mean size. The clean slab has no moment in rev-vdW-DF2, but r²SCAN+rVV10 has a magnetic state that is 1 meV an atom lower, which isn't used.", "method": "Plane-wave PAW DFT. rev-vdW-DF2 made the structures and vibrations, from starts that learned potentials proposed, and r²SCAN+rVV10, optB88-vdW and RPBE are single points on those structures. optB88-vdW is close kin to rev-vdW-DF2, so their agreement shows little, and RPBE has no dispersion, so it binds large fragments too weakly. A star marks what is adsorbed. Each fragment is alone in its cell on a clean face, where a film that grows is crowded and rough. Energies are electronic, with no zero-point energy unless they say so. The slab is Al32Ru32, with its lowest 32 atoms held, in a cell of 1.01 nm² by 22.5 Å, with a dipole correction. Its k-mesh is 2×2 shifted for structures and 3×3 for energies, which are extrapolated from a Gaussian smearing of 0.2 eV. Each energy had a search for lower electronic states. rev-vdW-DF2's also tested for a magnet, and the other methods have spin only where it found one. Free molecules and solids were relaxed in rev-vdW-DF2 too, in cells and meshes of their own, and each method has one cutoff for them and the slab. Atoms count as bonded within 1.22 times the sum of their covalent radii plus 0.1 Å, and hollows of different stacking aren't told apart. Wavenumbers are with the slab held still, so by the reduced mass the stretch of a bond to one of its atoms is too low, by up to about half where that atom is much the lighter.", "search": "The learned potential PET-MAD relaxed 112 starts, which were made by docking it at random sites. It then tried 64 changes to the lowest. Another learned potential relaxed 144 more starts. DFT relaxed 5 of the proposed structures.", "known_errors": ["Against 9 binding energies of H, O and small molecules on Ru, Rh and Ir, derived from measurements, the mean absolute error was 0.33 eV (29% of the mean size) in rev-vdW-DF2, 0.49 (43%) in r²SCAN+rVV10, 0.33 (29%) in optB88-vdW and 0.29 (25%) in RPBE. In rev-vdW-DF2, all of them were too strong. RPBE's error is mostly that of NH₃ and two alkanes, which it binds too weakly or not at all. In rev-vdW-DF2, 7 differences between them of over 0.2 eV (0.61 on average) were 25% off, and 100% had the right sign. So rev-vdW-DF2 missed our pass mark (0.2 eV and 25%, with differences under 50% off and 85% right in sign). Trends between faces are barely tested. No measured case had a halogen, a precursor or a large ligand, or was on Mo or a compound.", "A random 75 early fragments were searched again, about three times as hard and from another seed. In rev-vdW-DF2 that found a state over 0.1 eV lower (3% of a mean formation energy) in 6 of them, by at most 0.8 eV. The larger ones among them had had about 50 to 65 starts on PET-MAD, where later ones have 112."], "first_starts_that_became_something_else_on_PET-MAD": {"CH3NCH* + H*": 2}, "adsorption_energy_eV": {"reaction": "CH3NCH2(g) → CH3NCH2*", "rev-vdW-DF2": -1.91, "r²SCAN+rVV10": -2.15, "optB88-vdW": -1.8, "RPBE": -0.85, "range": "1.30 eV, 77% of their mean size (0.35 eV without RPBE)", "signs": "agree"}, "formation_energy_eV": {"reaction": "2 CH4(g) + NH3(g) → CH3NCH2* + 3 H2(g)", "rev-vdW-DF2": 1.2, "r²SCAN+rVV10": 1.34, "optB88-vdW": 1.25, "RPBE": 2.47, "range": "1.27 eV, 81% of their mean size (0.14 eV without RPBE)", "signs": "agree"}, "desorption": {"about": "Whole, by detailed balance with an ideal gas, assuming that every collision sticks with no barrier, on 15 sites a nm². It may react sooner. The adsorbate's atoms vibrate harmonically on a rigid slab, with imaginary modes and those under 50 cm⁻¹ raised to that, which understates the entropy of what is loosely bound.", "°C": [200, 300, 400], "rev-vdW-DF2_zero_point_change_on_adsorbing_eV": -0.01, "free_energy_of_adsorption_at_10_Pa_eV": {"rev-vdW-DF2": [-0.59, -0.31, -0.03], "r²SCAN+rVV10": [-0.83, -0.56, -0.28], "optB88-vdW": [-0.48, -0.2, 0.07], "RPBE": [0.47, 0.75, 1.02]}, "log10_rate_constant_per_s": {"rev-vdW-DF2": [-2.2, 1.3, 3.8], "r²SCAN+rVV10": [-4.8, -0.8, 1.9], "optB88-vdW": [-1.0, 2.3, 4.6], "RPBE": [9.1, 10.6, 11.7], "range": [13.9, 11.4, 9.8], "range_without_RPBE": [3.8, 3.1, 2.7]}}, "in_rev-vdW-DF2": {"bonded": "C to 2 Ru; H to 1 Ru; N to 1 Al and 1 Ru", "bonds_to_the_slab_Å": {"C1–Ru(s)": [2.18, 2.18], "H3–Ru(s)": [1.79], "N4–Al(s)": [1.96], "N4–Ru(s)": [2.19]}, "own_bonds_Å": {"C1–H2": 1.1, "C1–H3": 1.24, "C1–N4": 1.4, "N4–C5": 1.47, "C5–H6": 1.1, "C5–H7": 1.1, "C5–H8": 1.1}, "bader_charge_e": -0.76, "bader_charges_e": {"C1": 0.11, "H2": 0.05, "H3": -0.01, "N4": -1.28, "C5": 0.32, "H6": 0.02, "H7": 0.02, "H8": 0.01}, "work_function_eV": {"clean": 4.91, "with_it": 4.3}, "d_band_centre_of_the_bonded_atoms_when_clean_eV": -0.83, "largest_move_of_a_slab_atom_Å": 0.19, "wavenumbers_cm-1": "130 146 207 252 265 342 400 517 727 875 955 1089 1109 1196 1235 1392 1421 1435 1454 1733 2910 2965 2977 2990", "poses_and_their_eV_above_it_on_the_structures_mesh": [["C to 2 Ru; H to 1 Ru; N to 1 Al and 1 Ru", 0.0], ["C to 1 Ru; N to 1 Al and 1 Ru", 0.27], ["C to 1 Ru; N to 2 Ru", 0.38], ["C to 1 Ru; H to 1 Ru; N to 1 Ru", 0.41]], "structure_Å": "C1 0.00 0.00 1.70; H2 -0.41 0.56 2.55; H3 -0.57 -1.10 1.77; N4 1.39 -0.10 1.67; C5 2.16 0.29 2.85; H6 1.79 1.24 3.27; H7 2.08 -0.51 3.62; H8 3.22 0.40 2.58; Ru(s) 0.72 1.31 0.12; Ru(s) -0.98 -1.00 0.03; Al(s) 1.81 -1.17 0.08"}, "run_times": ["a search for a fragment's poses with the learned potential PET-MAD (72 atoms): 390 s on 16 vCPUs (AMD EPYC).", "relaxations with a learned potential, and not DFT (72 atoms): 19 s on one shared H100.", "rev-vdW-DF2 relaxation of a slab, 6 runs (64 to 72 atoms): 22 to 388 s each on 16 vCPUs (AMD EPYC, Intel Xeon).", "rev-vdW-DF2 single point on a slab, with a search for lower electronic states, 3 runs (64 to 72 atoms): 40 to 566 s each on 16 vCPUs (Intel Xeon).", "r²SCAN+rVV10 single point on a slab, with a search for lower electronic states, 2 runs (64 to 72 atoms): 60 to 117 s each on 16 vCPUs (AMD EPYC).", "optB88-vdW single point on a slab, with a search for lower electronic states, 2 runs (64 to 72 atoms): 33 to 61 s each on 16 vCPUs (AMD EPYC, Intel Xeon).", "RPBE single point on a slab, with a search for lower electronic states, 2 runs (64 to 72 atoms): 22 to 36 s each on 16 vCPUs (Intel Xeon).", "rev-vdW-DF2 force constants of an adsorbate by finite differences in the DFT code, 2 runs (72 atoms): 216 to 302 s each on 16 vCPUs (AMD EPYC, Intel Xeon)."]}